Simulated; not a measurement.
{"formula": "CH6O8P2Pu", "space_group": "P2_1/c", "property": "relaxed structure and formation energy", "method": {"name": "r²SCAN+rVV10", "program": "dft", "known_error": "On molecular and organic crystals with hydrogen in our tests, none with a Hubbard U, it put 14 formation energies 0.1 eV per atom below their measured enthalpies, and made volumes 5% too small, on average."}, "notes": ["The values with spin–orbit coupling rest on a further run, with no atom moved and the spins started along c. All the others leave it out. With Pa to Cm we haven't tested the coupling's effect on the formation energy against measurement, and it can differ much between functionals and between programs.", "The hull is built from a list of measured and predicted phases of these elements, in the same method. Most of those were relaxed by a learned potential and then loosely by DFT, which in a few left the potential's cell as it was.", "In our tests the cohesive energies of Th to Cm missed by up to 1 eV per atom.", "The density takes Pu's mass number as 244.", "The formation energy leaves out zero-point energy, which matters with so much hydrogen.", "An organic compound can lie far above the hull and still keep, since its bonds change only over high barriers.", "The groups are judged by their atoms' distances, and leave out bonds to metals.", "A label such as H1 counts that element's sites, in the structure's order.", "Our list of phases has no other structure of this formula, so none was compared.", "A partly filled 5f shell has several states in r²SCAN, and a calculation can end in one that is up to 0.1 eV per atom above the lowest, with another gap and another ranking of the magnetic orders.", "The moments on plutonium are the spins alone, without the orbital moment, which opposes the spin and is usually as large or larger. The real moments on plutonium, and their order, may be quite different, or they may vanish.", "Plutonium has no stable isotope, so this crystal is radioactive.", "r²SCAN+rVV10 can choose the wrong magnetic order, or give one to a crystal that really has none."], "caution": "Some of these results are doubtful; see the notes after them.", "structure": {"cell": {"a": 5.131, "b": 8.198, "c": 17.078, "beta": 104.67}, "sites": [["Pu", "4e", 0.2275, 0.169, 0.3709], ["H", "4e", 0.0775, -0.019, 0.8434], ["H", "4e", 0.2003, -0.0175, 0.9382], ["H", "4e", 0.2205, 0.7253, 0.5198], ["H", "4e", 0.3038, 0.5721, 0.5694], ["H", "4e", 0.3404, 0.1433, 0.1576], ["H", "4e", 0.396, 0.7234, 0.3817], ["C", "4e", 0.4445, 0.2543, 0.1477], ["P", "4e", 0.224, 0.1123, 0.578], ["P", "4e", 0.3924, 0.6616, 0.7551], ["O", "4e", 0.0235, 0.5718, 0.8915], ["O", "4e", 0.0777, 0.0392, 0.8929], ["O", "4e", 0.1626, 0.7202, 0.2177], ["O", "4e", 0.1441, 0.296, 0.9973], ["O", "4e", 0.2814, 0.4933, 0.7682], ["O", "4e", 0.3609, 0.6411, 0.5306], ["O", "4e", 0.3875, 0.5415, 0.0718], ["O", "4e", 0.4085, 0.1485, 0.7976]], "relaxed_in": "r²SCAN+rVV10", "before_relaxation": {"source": "a measured one from the Crystallography Open Database", "space_group": "P2_1/c", "cell": {"a": 5.25, "b": 8.29, "c": 16.935, "beta": 104.11}, "sites": [["Pu", "4e", 0.219, 0.1571, 0.3672], ["H", "4e", 0.063, 0.002, 0.846], ["H", "4e", 0.176, 0.008, 0.925], ["H", "4e", 0.236, 0.706, 0.523], ["H", "4e", 0.31, 0.578, 0.555], ["H", "4e", 0.338, 0.1554, 0.153], ["H", "4e", 0.423, 0.7089, 0.3838], ["C", "4e", 0.4459, 0.2489, 0.1448], ["P", "4e", 0.2358, 0.1108, 0.5789], ["P", "4e", 0.3802, 0.679, 0.7567], ["O", "4e", 0.003, 0.5732, 0.8882], ["O", "4e", 0.0863, 0.0562, 0.888], ["O", "4e", 0.1515, 0.7044, 0.2258], ["O", "4e", 0.1549, 0.3079, 0.9956], ["O", "4e", 0.2796, 0.5094, 0.7674], ["O", "4e", 0.3375, 0.6346, 0.5215], ["O", "4e", 0.401, 0.5406, 0.0752], ["O", "4e", 0.4368, 0.1763, 0.8005]]}}, "values": {"formation_energy_eV_per_atom": -1.761, "energy_above_hull_meV_per_atom": 68, "cohesive_energy_eV_per_atom": 4.83, "band_gap_eV": 1.57, "gap_is_direct": true, "least_direct_gap_eV": 1.57, "density_g_per_cm3": 4.32, "volume_Å3_per_atom": 9.65, "magnetic_order": "ferromagnetic", "kind_of_order_is_decided_in_this_method": false, "net_moment_μB_per_formula_unit": 4.0, "formation_energy_with_spin_orbit_eV_per_atom": -1.77, "band_gap_with_spin_orbit_eV": 1.56, "covalent_groups_of_non_metals_per_formula_unit": {"H2O": 2, "CH2O6P2": 1}, "dimensions_of_bonding": 3, "is_polar": false, "nearest_neighbours_Å": {"H–O": 0.97, "H–C": 1.09, "P–O": 1.53, "Pu–O": 2.22}, "neighbours": {"Pu": "8 O at 2.22 to 2.81 Å", "H1": "1 O at 0.97 Å, facing 1 O at 2.29 Å (O–H···O 122°)", "H2 and H3": "1 O at 0.98 Å, facing 1 O at 1.88 to 1.91 Å (O–H···O 153 to 167°)", "H4": "1 O at 0.97 Å, facing 1 O at 2.23 Å (O–H···O 135°)", "H5 and H6": "1 C at 1.09 Å", "C": "2 H at 1.09 Å (109° apart) and 2 P at 1.79 and 1.80 Å (P–C–P 117°)", "P1 and P2": "3 O at 1.53 Å and 1 C at 1.79 to 1.80 Å", "O1, O3, O4, O5, O7 and O8": "1 P at 1.53 Å and 1 Pu at 2.22 to 2.32 Å", "O2 and O6": "2 H at 0.97 to 0.98 Å (102 to 108° apart) and 1 Pu at 2.57 to 2.81 Å"}, "lowest_mixture_of_other_formulas": [{"formula": "H3PO4", "space_group": "P2_1/c", "share_of_atoms": 0.444, "formation_energy_eV_per_atom": -1.641, "structure_is_from": "the Materials Project"}, {"formula": "PuPO4", "space_group": "P2_1/c", "share_of_atoms": 0.333, "formation_energy_eV_per_atom": -3.139, "structure_is_from": "the Materials Project"}, {"formula": "CH4", "space_group": "I-43m", "share_of_atoms": 0.208, "formation_energy_eV_per_atom": -0.258, "structure_is_from": "the Materials Project"}, {"formula": "C", "share_of_atoms": 0.014}], "energy_above_that_mixture_meV_per_atom": 68}, "measured": ["Measured at 100 K: a = 5.250 Å, b = 8.290 Å, c = 16.935 Å and β = 104.11° (Diwu et al., Inorganic Chemistry, 2010; COD 4315266). The relaxed volume is 2.8% smaller. In the measured cell, the relaxed fractional coordinates put the farthest atom 0.31 Å from its measured place.", "Measured: volume 9.93 Å³/atom (100 K, diffraction)."], "notes_on_the_results": {"notes": ["DFT reaches this structure both by itself and after a learned potential has taken the relaxation's first steps. No distortion of lower symmetry was looked for, except any that an order of spins or orbitals brings, so the crystal may be unstable against one.", "The lowest orders that were compared lie within 1 meV per magnetic atom of each other, so in this method the crystal would order only below about 10 K, if at all, unless other pairs of spins couple more strongly.", "Through its 8 O, Pu shares corners with 6 P. Through its 1 C and 3 O, each P shares corners with 3 Pu and 1 P (P–C–P 117°).", "The formation energy is relative to distorted δ-Pu (not its usual form, antiferromagnetic in r²SCAN+rVV10, unlike the real metal), H₂ molecules, graphite, black P (measured enthalpies usually start from red P or else from white P, which lies higher) and O₂ molecules.", "The relaxed crystal is itself among the listed phases, one from the Materials Project, and the Materials Project or the COD lists a sample in its space group.", "The magnetic order is undecided, since the lowest states are too close to rank with confidence.", "The band gap is direct, at a point near k = (0.33, 0.01, −0.77). Both edges of the gap belong to the majority spin. The conduction bands are as low at a point near k = (0.3, 0, −0.04), to within 0.01 eV. r²SCAN puts the filled 5f levels of plutonium too high and the empty ones too low, so the real gap may be much wider than r²SCAN's, as it was by 1.5 to 2 eV in our tests of three dioxides. Here k is in the reciprocal axes of the conventional cell."]}, "run_times": {"relaxation_and_ground_state": ["The learned potential PET-OMat, first guess at the structure, which DFT may not use (72 atoms): 20 s on 4 vCPUs (Intel Xeon).", "r²SCAN+rVV10 single point, 20 runs (spin-polarised): from 47 s (72 atoms, 18 k-points, light settings) to 13 min (72 atoms, 64 k-points) on 16 vCPUs (AMD EPYC), summing to 67 min.", "r²SCAN+rVV10 relaxation, with its SCF unconverged (72 atoms, 16 k-points, spin-polarised): 5.2 min on 16 vCPUs (AMD EPYC).", "r²SCAN+rVV10 relaxation (72 atoms, 16 k-points, spin-polarised, 28 steps): 58 min on 32 vCPUs (AMD EPYC).", "r²SCAN+rVV10 relaxation (72 atoms, 12 k-points, spin-polarised, 12 steps): 11 min on 16 vCPUs (AMD EPYC).", "r²SCAN+rVV10 single point with band energies, 4 runs (72 atoms, spin-polarised): from 72 s (8 k-points, bands at 18 k-points) to 7.5 min (64 k-points, bands at 43 k-points) on 16 vCPUs (AMD EPYC), summing to 20 min.", "r²SCAN+rVV10+SOC single point with band energies (72 atoms, 8 k-points, bands at 18 k-points): 17 min on 16 vCPUs (AMD EPYC).", "Together these used 63 vCPU-hours."]}}